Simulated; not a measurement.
{"formula": "Hf2CoIrSb2", "space_group": "Pm", "property": "refractive index and optical absorption", "method": {"name": "r²SCAN by independent particles, moved to HSE06's gap, without excitons, local fields, phonons or spin–orbit coupling", "program": "dft", "known_error": "In our tests on 54 crystals with direct gaps over 1.2 eV, it missed the refractive index measured below the gap by 3% on average, while Abbe numbers were about a quarter too high, and absorption near the edge was often only half the measured."}, "notes": ["If p, d or f levels of Ir and Sb form a band edge, spin–orbit coupling mixes them, which can brighten a weak or forbidden transition, though not one that parity forbids, and can shrink the spread between polarisations.", "The onsets share the error of HSE06's gap. In our tests on eight compounds of Cr, Fe, Co or Ni without moments, HSE06's gap was always wider than the measured one, by 0.5 to 2.3 eV, about as much as it lay above plain r²SCAN's.", "The remaining notes are on the crystal's structure and ground state.", "r²SCAN puts the magnetic metals Cr, Fe and Co too low in energy beside many of their compounds, so one that has been made can seem unstable, most of all where that element is among its competing phases.", "With spin–orbit coupling a gap in r²SCAN is usually too narrow, so it needn't be nearer the real one than the gap without."], "caution": "Some of these results are doubtful; see the notes after them.", "structure": {"cell": {"a": 7.57, "b": 4.362, "c": 14.467, "beta": 99.87}, "sites": [["Hf", "1a", 0, 0, 0], ["Hf", "1a", 0.2432, 0, 0.751], ["Hf", "1a", 0.4921, 0, 0.5025], ["Hf", "1a", 0.7464, 0, 0.2433], ["Hf", "1b", 0.0041, 0.5, 0.5034], ["Hf", "1b", 0.2451, 0.5, 0.2434], ["Hf", "1b", 0.5001, 0.5, 0.0033], ["Hf", "1b", 0.7569, 0.5, 0.755], ["Co", "1a", 0.1851, 0, 0.565], ["Co", "1a", 0.6869, 0, 0.061], ["Co", "1a", 0.9389, 0, 0.8158], ["Co", "1b", 0.1853, 0.5, 0.0604], ["Ir", "1a", 0.4335, 0, 0.31], ["Ir", "1b", 0.4369, 0.5, 0.8148], ["Ir", "1b", 0.6867, 0.5, 0.5655], ["Ir", "1b", 0.9354, 0.5, 0.3107], ["Sb", "1a", 0.1236, 0, 0.3802], ["Sb", "1a", 0.3707, 0, 0.1182], ["Sb", "1a", 0.6342, 0, 0.8793], ["Sb", "1a", 0.8827, 0, 0.6305], ["Sb", "1b", 0.1183, 0.5, 0.8784], ["Sb", "1b", 0.3649, 0.5, 0.6249], ["Sb", "1b", 0.6232, 0.5, 0.3754], ["Sb", "1b", 0.8724, 0.5, 0.1182]], "relaxed_in": "r²SCAN", "starting_structure": "a calculated one from the Open Quantum Materials Database"}, "values": {"refractive_index_at_long_wavelengths": 3.84, "electronic_permittivity": 14.7, "refractive_index_at_589_nm": 4.81, "refractive_index_at_589_nm_by_polarisation": {"along b": 4.81, "at 4° from c": 4.81, "nearly perpendicular to the bc plane": 4.83}, "birefringence_at_long_wavelengths": 0.017, "birefringence_at_589_nm": 0.019, "abbe_number": null, "onset_of_direct_absorption_at_1_per_μm_eV": 2.02, "onset_above_band_gap_eV": 0.72, "onset_of_direct_absorption_at_10_per_μm_eV": 2.31, "direct_absorption_at_589_nm_per_μm": 1.6, "efficiency_of_an_ideal_solar_cell_0.5_μm_thick_by_direct_absorption_percent": 14.8}, "ground_state": {"method": "r²SCAN", "program": "dft", "energy_above_hull_meV_per_atom": 19, "magnetic_order": "none"}, "notes_on_the_results": {"notes": ["Every transition is moved up by 0.27 eV, which makes the least direct gap 1.49 eV, as in HSE06. The band gap in HSE06 is 1.31 eV, and without phonons nothing is absorbed between the two.", "The transition across r²SCAN's least direct gap, at Γ, is forbidden or nearly so: its Kane energy 2|p|²/m is under 0.01 eV. The first transition at that point whose mean Kane energy is 1 eV or more lies 0.88 eV higher.", "Direct absorption that is under 1 per μm, but can still matter in a thick piece, begins at the least direct gap of 1.49 eV.", "Some polarisation reaches 1 per μm at 1.99 eV, and at 2.08 eV all of them do, a spread of 0.09 eV. The first polarisation lies at 31° from a and the last at 36° from c, 85° apart.", "Up to 8 eV, the mean ε₂, smoothed by 0.1 eV, has peaks of 22 at 2.9 eV and 23 at 3.7 eV.", "Light of 589 nm lies above the direct gap, so the index there is the real part of a complex one, which we haven't tested and which can change fast with the wavelength. The mean index rises by 1.0052 from 656 to 486 nm, for an Abbe number of 3.8, which doesn't count, since the crystal absorbs at or near those wavelengths.", "Sunlight (AM1.5G) offers 35.7 mA/cm² above the band gap of 1.31 eV, of which a film 500 nm thick on a mirror, with no reflection at its front, absorbs 16.3 by direct transitions. With only the radiative loss of a perfect absorber with that gap, a film's efficiency would be 14.8%.", "Spin–orbit coupling, which is left out, narrows the least direct gap by 0.10 eV, and may move the onsets by as much.", "The remaining notes are on the crystal's structure and ground state.", "The ground state's band edges weren't searched for again with spin–orbit coupling, so its gap with that may be too wide.", "Without spin–orbit coupling, a narrow gap in r²SCAN of a compound of Sb, Te, Hg or Tl can be too wide as well as too narrow."]}, "run_times": {"this_property": ["HSE06 single point with band energies (24 atoms, 36 k-points, bands at 5 k-points): 69 s on 32 vCPUs (AMD EPYC).", "r²SCAN single point with independent-particle optics (24 atoms, 40 k-points, 403 bands, k·p interpolation between the k-points): 6.1 min on 4 vCPUs (AMD EPYC).", "r²SCAN single point with independent-particle optics (24 atoms, 40 k-points, 1 k-point for the optics, 114 empty bands): 4.1 min on 4 vCPUs (AMD EPYC).", "Together these used 78 vCPU-minutes."]}}